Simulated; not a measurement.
{"formula": "VFe14Ga", "space_group": "Cmmm", "property": "electric field gradients and quadrupole couplings", "method": {"name": "r²SCAN", "program": "dft", "known_error": "In our tests on 74 crystals, none a known magnet or with a U, 83 quadrupole couplings lay typically 10% from the measured ones, but small ones can be far off, and in four salts with nearly degenerate d orbitals Fe's Mössbauer splittings were mostly 1.6 to 3 times too large."}, "notes": ["The gradients are for atoms at rest. Vzz is the tensor's principal value of largest size. A coupling is the size of eQVzz/h, for the isotope's tabulated quadrupole moment Q (Stone, IAEA, INDC(NDS)-0833, 2021). A site's number counts its element's sites in the structure's order.", "The gradients are those of the magnetic state, whose order, uneven filling of the orbitals or slight distortion can give a site a gradient or an asymmetry that the structure's symmetry forbids. Where it makes a site's atoms differ, the largest is given. An NQR line leaves out the hyperfine field of that order, which would split it.", "The remaining notes are on the crystal's structure and ground state.", "r²SCAN puts the magnetic metals Cr, Fe and Co too low in energy beside many of their compounds, so one that has been made can seem unstable, most of all where that element is among its competing phases.", "r²SCAN can give a metal moments that are too large, or that the real one lacks, and can choose the wrong order."], "caution": "Some of these results are doubtful; see the notes after them.", "values": {"sites": {"V": {"Vzz_1e21_V_per_m2": 2.97, "asymmetry": 0.47, "isotope": "51V", "quadrupole_coupling_size_MHz": 3.74, "highest_NQR_line_MHz": 0.783}, "Fe1": {"Vzz_1e21_V_per_m2": 0.5, "asymmetry": 0.56}, "Fe2": {"Vzz_1e21_V_per_m2": 0.57, "asymmetry": 0.5}, "Fe3": {"Vzz_1e21_V_per_m2": -5.42, "asymmetry": 0.95}, "Fe4": {"Vzz_1e21_V_per_m2": 0.76, "asymmetry": 0.38}, "Fe5": {"Vzz_1e21_V_per_m2": 1.84, "asymmetry": 0.78}, "Fe6": {"Vzz_1e21_V_per_m2": 2.58, "asymmetry": 0.99}, "Ga": {"Vzz_1e21_V_per_m2": 0.91, "asymmetry": 0.84, "Vzz_axis": "along c", "isotope": "69Ga", "quadrupole_coupling_size_MHz": 3.77, "highest_NQR_line_MHz": 2.09}}}, "structure": {"cell": {"a": 5.825, "b": 8.094, "c": 8.091}, "sites": [["V", "2a", 0, 0, 0], ["Fe", "2c", 0.5, 0, 0.5], ["Fe", "2d", 0, 0, 0.5], ["Fe", "4e", 0.25, 0.25, 0], ["Fe", "4f", 0.25, 0.25, 0.5], ["Fe", "8n", 0, 0.2524, 0.2501], ["Fe", "8o", 0.2464, 0, 0.2543], ["Ga", "2b", 0.5, 0, 0]], "relaxed_in": "r²SCAN", "starting_structure": "a calculated one from the Alexandria database"}, "ground_state": {"method": "r²SCAN", "program": "dft", "energy_above_hull_meV_per_atom": 11, "magnetic_order": "ferrimagnetic"}, "notes_on_the_results": {"notes": ["By Löwdin's projections, Ga's p orbital along the axis of Vzz holds 1.04 electrons, and the two across it 1.04 each on average. These counts move charge from anions to cations, so they compare only between sites with like neighbours, and to about 0.03 electron. In our tests an imbalance of under 0.2 electron followed the gradient poorly.", "At V, Fe1, Fe2, Fe3, Fe4, Fe5 and Fe6, a coarser mesh of k-points may change the gradient by up to a quarter, or by 0.04 × 10²¹ V/m² where it is small.", "Where the asymmetry is near 1, Vzz's sign and axis say little."]}, "run_times": {"this_property": ["r²SCAN single point with electric field gradients, 2 runs (16 atoms, spin-polarised): 64 s (500 k-points) and 95 s (968 k-points) on 16 vCPUs (AMD EPYC).", "r²SCAN single point (16 atoms, 1,152 k-points, spin-polarised): 2.4 min on 16 vCPUs (AMD EPYC).", "Together these used 81 vCPU-minutes."]}}